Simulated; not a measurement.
{"formula": "Sc2Cu2Sn", "space_group": "Cmmm", "property": "plasma frequency and Fermi velocity", "method": {"name": "r²SCAN", "program": "The DFT code and BoltzTraP2 26.3.1", "known_error": "In our tests on 28 metals, its plasma frequencies missed the measured ones by 13% in the median and were mostly too high, most of all in the magnets Fe and FeSn, at 1.7 and 2.6 times the measured."}, "notes": ["BoltzTraP2 interpolated the bands from 908 irreducible k-points. The sums over the Fermi surface are at 300 K, without spin–orbit coupling. The plasma frequency is Drude's, unscreened. All electrons are taken to have one mean free path λ, which isn't calculated. Correlations that make electrons heavier are left out."], "caution": "The crystal's structure or ground state is in some doubt; see the notes after the results.", "structure": {"cell": {"a": 4.189, "b": 13.145, "c": 3.3}, "sites": [["Sc", "4i", 0, 0.1324, 0], ["Cu", "4j", 0, 0.2978, 0.5], ["Sn", "2c", 0.5, 0, 0.5]], "relaxed_in": "r²SCAN", "starting_structure": "a calculated one from the Alexandria database"}, "values": {"plasma_frequency_eV": 4.2, "rms_fermi_velocity_1e5_m_per_s": 3.8, "resistivity_times_mean_free_path_1e-16_ohm_m2": 12.3, "lowest_plasma_frequency_eV": 3.01, "highest_plasma_frequency_eV": 5.68, "resistivity_times_mean_free_path_along_best_axis_1e-16_ohm_m2": 7.89, "resistivity_times_mean_free_path_along_worst_axis_1e-16_ohm_m2": 18.6}, "ground_state": {"method": "r²SCAN", "program": "dft", "energy_above_hull_meV_per_atom": 43, "magnetic_order": "none"}, "notes_on_the_results": {"notes": ["The plasma frequency is 5.68 eV along c, 3.40 along b and 3.01 along a, with a root mean square of 4.20. On their own k-mesh, these sums have 0.85 states per eV and atom at the Fermi level.", "The resistivity times λ is 7.89 × 10⁻¹⁶ Ω m² along c, 15.7 along b and 18.6 along a, with a harmonic mean of 12.3.", "The remaining notes are on the crystal's structure and ground state.", "Another structure of this formula, one from OQMD in space group P4/mbm, lies 18 meV per atom below the crystal."]}, "run_times": {"this_property": ["r²SCAN single point with band energies, 4 runs (5 atoms, 480 k-points): from 13 s (bands at 156 k-points) to 19 s (bands at 384 k-points) on 4 vCPUs, summing to 61 s.", "r²SCAN single point with band energies (5 atoms, 480 k-points, bands at 908 k-points): 17 s on 16 vCPUs (Intel Xeon).", "BoltzTraP2, band interpolation and Boltzmann transport, 3 runs (5 atoms, 4 bands): from 5 s (156 irreducible k-points) to 8 s (908 irreducible k-points) on 4 vCPUs (Intel Xeon), summing to 18 s.", "Together these used 9.8 vCPU-minutes."]}}